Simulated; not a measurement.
{"formula": "C14H24O2", "space_group": "P2_1", "property": "point defect", "of": {"defect": "H vacancy", "site": ["H", "2a", 0.0412, 0.7483, 0.6625]}, "method": {"name": "r²SCAN+rVV10 supercell at one k-point, searched from several starting structures in PBEsol, corrected for its size, and set against HSE06's band edges", "program": "VASP 6.6.1, with our DFT code for the band edges and the permittivity, and pydefect 0.10.1 for the correction"}, "notes": ["The remaining notes are on the crystal's structure and ground state.", "In a crystal of molecules, the gap in r²SCAN+rVV10 was typically 35 to 45% narrower than by G₀W₀ in our tests."], "caution": "Some of these results are doubtful; see the notes after them.", "structure": {"cell": {"a": 6.375, "b": 9.181, "c": 10.154, "beta": 97.7}, "sites": [["C", "2a", 0.0507, 0, 0.0946], ["C", "2a", 0.1197, 0.9483, 0.2335], ["C", "2a", 0.1825, 0.7548, 0.6126], ["C", "2a", 0.1869, 0.108, 0.6439], ["C", "2a", 0.1838, 0.899, 0.8908], ["C", "2a", 0.2186, 0.0107, 0.0041], ["C", "2a", 0.2241, 0.1648, 0.9466], ["C", "2a", 0.3654, 0.9111, 0.8072], ["C", "2a", 0.3785, 0.0649, 0.7445], ["C", "2a", 0.3804, 0.781, 0.712], ["C", "2a", 0.3997, 0.1764, 0.8592], ["C", "2a", 0.4061, 0.4481, 0.4223], ["C", "2a", 0.4198, 0.5711, 0.3227], ["C", "2a", 0.4218, 0.3008, 0.3561], ["H", "2a", -0.0119, 0.9454, 0.2917], ["H", "2a", 0.0295, 0.9188, 0.8319], ["H", "2a", 0.0362, 0.087, 0.6801], ["H", "2a", 0.0412, 0.7483, 0.6625], ["H", "2a", 0.0692, 0.1885, 0.8903], ["H", "2a", 0.1556, 0.8393, 0.5368], ["H", "2a", 0.1905, 0.84, 0.2299], ["H", "2a", 0.1943, 0.2249, 0.6239], ["H", "2a", 0.179, 0.7894, 0.9324], ["H", "2a", 0.183, 0.0526, 0.5488], ["H", "2a", 0.1999, 0.6512, 0.5627], ["H", "2a", 0.2473, 0.0193, 0.279], ["H", "2a", 0.2506, 0.2443, 0.0272], ["H", "2a", 0.2557, 0.4541, 0.4629], ["H", "2a", 0.2837, 0.5629, 0.2442], ["H", "2a", 0.2866, 0.2883, 0.2778], ["H", "2a", 0.304, 0.6187, 0.8296], ["H", "2a", 0.3718, 0.9885, 0.0628], ["H", "2a", 0.4027, 0.2868, 0.8178], ["H", "2a", 0.4091, 0.6776, 0.3701], ["H", "2a", 0.4128, 0.2116, 0.4265], ["H", "2a", 0.4482, 0.6589, 0.0786], ["H", "2a", 0.4704, 0.9595, 0.4921], ["H", "2a", 0.5117, 0.9019, 0.8778], ["O", "2a", 0.1328, 0.5347, 0.9437], ["O", "2a", 0.4253, 0.6504, 0.7881]], "relaxed_in": "r²SCAN+rVV10", "starting_structure": "a measured one from the Crystallography Open Database"}, "values": {"stable_charges": null, "transition_levels": null, "formation_energy_with_fermi_level_at_valence_band_top_eV": null, "formation_energy_with_fermi_level_in_mid_gap_eV": null}, "ground_state": {"method": "r²SCAN+rVV10", "program": "our DFT code", "energy_above_hull_meV_per_atom": 81, "magnetic_order": "none"}, "notes_on_the_results": {"notes": ["Charges from +3 to −1 were calculated, in a supercell of 160 atoms whose images lie 11.2 Å apart. There, at one mean-value k-point, away from Γ, VASP relaxed twelve defect structures with PBEsol, and then, with r²SCAN+rVV10, the best at each charge that the defect held. A relaxation stops, often at its first step in the second functional, once it is predicted to gain under 4 meV more in the first or 8 meV in the second, and that gain is counted. One that runs out of steps may have up to 50 meV left. The size correction (after Kumagai and Oba) uses a static permittivity of 2.7 to 3.1 by axis. Of three sites it is on the one that is lowest at a charge of +1, by 0.92 and 1.20 eV in PBEsol. Its other charges were started only there, and on another site its levels may differ. Of the 24 sites that H has, only three were calculated.", "The band edges are HSE06's, by our DFT code, 5.5 eV apart. Aligned by the mean electrostatic potential, HSE06's valence-band top lies 0.74 eV below r²SCAN+rVV10's, and its conduction-band bottom 0.56 eV above r²SCAN+rVV10's, whose gap is 4.23 eV with the supercell's settings. Unless it is said below, a deep level stays put while those edges move, so its depth changes by that edge's shift.", "The defect's levels aren't settled, since at a charge of +1 a run didn't finish or didn't settle, and at a charge of +3 the whole cell rearranged. Started from the same rearrangement, the perfect supercell gains nothing that matters in PBEsol, so the rearrangement is the defect's own, and reaches too far for this cell.", "The study goes on without counting those runs of the defect, so none of the numbers below is settled. That leaves no calculated state at a charge of +3, though one there may be stable. It may lie far lower, so any formation energy below may be far too high, and any charge beyond those that were calculated is a guess. As the Fermi level rises through the gap, the defect's charge goes from +1 to 0, then −1. (+1/0) lies 2.16 eV above the valence-band top and 3.37 eV below the conduction-band bottom. (0/−1) lies 3.15 eV above the valence-band top and 2.38 eV below the conduction-band bottom.", "At a charge of +1, one C atom nearby moves 1.2 Å away from the site, and then has 2 H at 1.09 Å, and 4 atoms have between them formed 1 H–O bond of 1.09 Å and 1 C–C bond of 1.54 Å. At a charge of 0, with one unpaired electron and 87% of the atoms' spin on one C and one O, one H atom nearby moves 2.7 Å, into the empty site (so that the vacancy is then on that atom's site), and then has 1 C at 1.09 Å, while one other H atom moves 1.9 Å towards the site. At a charge of −1, one H atom nearby moves 2.5 Å, into the empty site (so that the vacancy is then on that atom's site), and then has 1 C at 1.10 Å, while one other H atom moves 2.0 Å towards the site.", "Formation energy, not settled: 1.57 eV with the Fermi level in mid-gap (−0.60 eV at the valence-band top and −0.81 eV at the conduction-band bottom), with a chemical potential, counted from the element at 0 K, of −0.32 eV for H, in equilibrium with elemental C and solid CH₄ from the Materials Project. By these energies the crystal can't form from H₂ and O₂ at 1000 K and 1 bar (−0.71 eV for H and −1.10 eV for O), so, of the growths that its competing phases allow, the one that needs the least of those gases is taken, whether or not it is the best. Where the energy is below zero, the defect would form until it had moved the Fermi level. These energies put the crystal 81 meV per atom above its competing phases of other formulas, so it is taken as level with them, which narrows the chemical potentials' range or fixes them.", "At a charge of −1 the defect can capture a hole from the valence-band top, which frees 3.15 eV. Its luminescence isn't settled, since its levels aren't, so these numbers are only for information. The atoms then move, by 2.3 amu^½ Å in mass-weighted distance, and give 0.43 eV to phonons, so the emission peaks at 2.71 eV. Of that relaxation, 0.07 eV is the correction for the cell's size, mostly for the ions' polarisation beyond it. The motion and its forces are only those within the cell. By the forces that set off that motion, the phonons' mean energy is 155 meV, and so the Huang–Rhys factor is 2.8. That makes the band 0.61 eV wide at half its height in the cold, and 0.61 eV at 300 K. The two states' parabolas cross 4.2 eV up, which is the classical barrier to capture without light. Any error in HSE06's gap passes into these energies.", "At a charge of +3 and +1 at least one starting structure didn't settle, or rearranged the whole cell, and is left out.", "At a charge of 0 and −1 the vacancy has moved from the site that is named to a neighbouring one, which may be of another kind. Only the nearest neighbours are listed, so longer bonds may be left out.", "The remaining notes are on the crystal's structure and ground state.", "Its volume ends 6% smaller than in the measured structure from which it began. The calculation leaves out thermal and zero-point expansion."], "on_the_method": {"known_error": "This sort of defect wasn't checked systematically, but donors' levels deeper than 0.1 eV were 0.4 eV from measured ones on average, and anion vacancies' 0.6 eV; formation energies were 0.5 eV off for Schottky and Frenkel pairs, nearly all in halides, and a like calculation of neutral oxygen vacancies was 0.8 eV off."}}, "run_times": {"this_property": ["Our DFT code, r²SCAN single point, 2 runs (80 atoms): 11 s (16 k-points) and 19 s (60 k-points) on 16 vCPUs (Intel Xeon).", "Our DFT code, r²SCAN single point with band energies, 3 runs (80 atoms): from 26 s (16 k-points, bands at 30 k-points) to 46 s (16 k-points, bands at 70 k-points) on 16 vCPUs (Intel Xeon), summing to 98 s.", "Our DFT code, HSE06 single point with band energies (80 atoms, 12 k-points, bands at 3 k-points): 7.3 min on 16 vCPUs (Intel Xeon).", "Our DFT code, r²SCAN DFPT Γ-point phonons, permittivity and Born charges with their ground state (80 atoms, 16 k-points, further k-points of its own for the field's response): 5.0 min on 16 vCPUs (Intel Xeon).", "pydefect, finite-size charge corrections, 14 runs: 1 to 3 s each on 4 vCPUs (AMD EPYC), summing to 27 s.", "Its runs, timed or not, include those on the perfect crystal, and any on an element, but not those behind its hull of competing phases."]}}